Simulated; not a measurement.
{"formula": "In2(N2H6)F8·2H2O", "space_group": "P-1", "property": "relaxed structure and formation energy", "method": {"name": "r²SCAN+rVV10", "program": "dft", "known_error": "On molecular and organic crystals with hydrogen in our tests, none with a Hubbard U, it put 14 formation energies 0.1 eV per atom below their measured enthalpies, and made volumes 5% too small, on average. Its competing phases and elements may have used any of our builds. Put on one zero, their energies agreed within 0.13 meV per atom in nine of ten, but about one magnetic run in fifty ended in another state."}, "notes": ["The hull is built from a list of measured and predicted phases of these elements, in the same method. Most of those were relaxed by a learned potential and then loosely by DFT, which in a few left the potential's cell as it was.", "The formation energy leaves out zero-point energy, which matters with so much hydrogen, and in our tests those of compounds rich in N–H bonds lay 0.06 to 0.19 eV per atom below their measured enthalpies.", "A label such as H1 counts that element's sites, in the structure's order.", "Our list of phases has no other structure of this formula, so none was compared.", "The gap in r²SCAN+rVV10 is typically 20 to 30% too narrow, by our tests."], "structure": {"cell": {"a": 5.725, "b": 6.148, "c": 6.743, "alpha": 70.21, "beta": 89.8, "gamma": 81.11}, "sites": [["N", "2i", 0.0632, 0.0345, 0.0732], ["H", "2i", 0.0516, 0.9427, 0.8098], ["H", "2i", 0.0989, 0.3858, 0.2901], ["H", "2i", 0.119, 0.1916, 0.9877], ["H", "2i", 0.2055, 0.9044, 0.1429], ["H", "2i", 0.2301, 0.1325, 0.4439], ["In", "2i", 0.4379, 0.5861, 0.7226], ["O", "2i", 0.2432, 0.2668, 0.3117], ["F", "2i", 0.1391, 0.4264, 0.7783], ["F", "2i", 0.2166, 0.9173, 0.6334], ["F", "2i", 0.3744, 0.6794, 0.0072], ["F", "2i", 0.3869, 0.6918, 0.3829]], "relaxed_in": "r²SCAN+rVV10", "before_relaxation": {"source": "a measured one from the Crystallography Open Database", "space_group": "P-1", "cell": {"a": 5.785, "b": 6.228, "c": 6.759, "alpha": 69.96, "beta": 88.79, "gamma": 80.28}, "sites": [["N", "2i", 0.0666, 0.0329, 0.0699], ["H", "2i", 0.01, 0.94, 0.846], ["H", "2i", 0.11, 0.37, 0.28], ["H", "2i", 0.12, 0.18, 0.98], ["H", "2i", 0.19, 0.92, 0.13], ["H", "2i", 0.262, 0.165, 0.41], ["In", "2i", 0.4375, 0.5857, 0.7226], ["O", "2i", 0.2496, 0.2705, 0.3177], ["F", "2i", 0.1444, 0.4306, 0.7835], ["F", "2i", 0.2209, 0.9133, 0.6365], ["F", "2i", 0.379, 0.6766, 0.0095], ["F", "2i", 0.3842, 0.6863, 0.3856]]}}, "values": {"formation_energy_eV_per_atom": -1.611, "energy_above_hull_meV_per_atom": 38, "cohesive_energy_eV_per_atom": 3.74, "band_gap_eV": 5.78, "gap_is_direct": false, "least_direct_gap_eV": 5.84, "density_g_per_cm3": 3.4, "volume_Å3_per_atom": 9.18, "magnetic_order": "none", "dimensions_of_bonding": 1, "is_polar": false, "nearest_neighbours_Å": {"H–O": 0.99, "N–H": 1.03, "H–F": 1.51, "In–F": 2.07}, "neighbours": {"N": "3 H (1 at 1.03, 1 at 1.04 and 1 at 1.06 Å) and 1 N at 1.44 Å", "H1 and H3": "1 N at 1.04 to 1.06 Å, facing 1 F at 1.55 to 1.66 Å (N–H···F 157 to 178°)", "H2 and H5": "1 O at 0.99 to 1.00 Å, facing 1 F at 1.51 to 1.60 Å (O–H···F 171 to 175°)", "H4": "1 N at 1.03 Å, facing 1 F at 1.89 Å (N–H···F 152°)", "In": "6 F at 2.07 to 2.20 Å and 1 O at 2.14 Å [InF₆O pentagonal bipyramid]", "O": "2 H at 0.99 and 1.00 Å (109° apart) and 1 In at 2.14 Å", "F1": "1 H at 1.60 Å (bonded to another atom) and 1 In at 2.07 Å", "F2": "2 H at 1.51 and 1.55 Å (bonded to other atoms) and 1 In at 2.12 Å", "F3 and F4": "1 H at 1.89 to 2.03 Å (bonded to another atom) and 2 In at 2.14 to 2.20 Å (In–F–In 109 to 111°)"}, "shortest_distances_of_other_pairs_Å": {"In–In": 3.54}, "lowest_mixture_of_other_formulas": [{"formula": "(NH4)2InF5", "space_group": "C2/c", "share_of_atoms": 0.444, "formation_energy_eV_per_atom": -1.454, "structure_is_from": "OQMD"}, {"formula": "InF3·3H2O", "space_group": "Pc", "share_of_atoms": 0.241, "formation_energy_eV_per_atom": -1.625, "structure_is_from": "our own calculations"}, {"formula": "InF3", "space_group": "Pnma", "share_of_atoms": 0.148, "formation_energy_eV_per_atom": -2.841, "structure_is_by_analogy": true}, {"formula": "(H3O)F", "space_group": "Pnma", "share_of_atoms": 0.139, "formation_energy_eV_per_atom": -1.363, "structure_is_from": "the Materials Project"}, {"formula": "N2", "space_group": "P4_2/mnm", "share_of_atoms": 0.028, "formation_energy_eV_per_atom": -0.047, "structure_is_from": "the Materials Project"}], "energy_above_that_mixture_meV_per_atom": 38}, "measured": ["Measured at an unlisted temperature: a = 5.785 Å, b = 6.228 Å, c = 6.759 Å, α = 69.96°, β = 88.79° and γ = 80.28° (Benkič et al., Journal of Chemical Crystallography, 2002; COD 1531135). The relaxed volume is 2.2% smaller. In the measured cell, the relaxed fractional coordinates put every atom but H within 0.07 Å of its measured place, and every H within 0.34 Å. A measured place of H is often rough, above all where it was found with X-rays, which hardly see H and put it too near the atom that it is bonded to.", "Measured: volume 9.39 Å³/atom (diffraction)."], "notes_on_the_results": {"notes": ["DFT reaches this structure both by itself and after a learned potential has taken the relaxation's first steps. No distortion of lower symmetry was looked for, except any that an order of spins or orbitals brings, so the crystal may be unstable against one.", "Through its 1 O and 6 F, In shares edges with 2 In. That count leaves out N.", "The strongest bonds, judged by their lengths, form chains and separate N₂H₆ groups, and the shortest contact between those is H–F at 1.51 Å. That joins two of one kind of part, and not parts of different kinds. Between atoms other than H it is O–F at 2.51 Å.", "The formation energy is relative to N₂ molecules, H₂ molecules, fcc In, O₂ molecules and F₂ molecules.", "The InF₃ in the mixture lies 9 meV per atom below a measured form, which is in space group R-3c (COD 1535574).", "The relaxed crystal is itself among the listed phases, one from the Materials Project, and the Materials Project or the COD lists a sample in its space group.", "No moments survive from a start with parallel spins.", "The band gap is indirect, from a point near k = (0.19, 0.12, 0.18) to Γ. At their nearest, the two edges' k-points lie 0.27 Å⁻¹ apart. The least direct gap lies at Γ. Here k is in the reciprocal axes of the conventional cell."]}, "run_times": {"relaxation_and_ground_state": ["The learned potential PET-MAD, first guess at the structure, which DFT may not use (24 atoms): 16 s on 4 vCPUs (AMD EPYC).", "r²SCAN+rVV10 single point, 2 runs (24 atoms, 48 k-points, spin-polarised): 8 to 11 s each on 16 vCPUs (AMD EPYC).", "r²SCAN+rVV10 relaxation, 4 runs (24 atoms): from 9 s (36 k-points, 4 steps) to 17 s (48 k-points, 9 steps) on 16 vCPUs (AMD EPYC), summing to 53 s.", "r²SCAN+rVV10 single point with band energies, 3 runs (24 atoms, 48 k-points): from 6 s (bands at 22 k-points) to 13 s (bands at 155 k-points) on 16 vCPUs (AMD EPYC), summing to 25 s.", "Together these used 27 vCPU-minutes."]}}